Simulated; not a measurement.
{"formula": "NdB6", "space_group": "Pm-3m", "property": "the elastic constants, and the bulk, shear and Young's moduli", "method": {"name": "small strains, starting from the crystal as relaxed in r²SCAN+D4", "program": "our DFT code", "run_in": "r²SCAN+D4", "as_run": ["Our DFT code strained the relaxed crystal, in r²SCAN+D4."], "in_general": "The cell is strained slightly along each independent direction, its atoms are relaxed, and the elastic constants are read from the stresses, in the ground state's own method and magnetic order. The moduli are Hill's means for a dense polycrystal at 0 K. They say how a perfect crystal gives at first, and nothing of when it yields or breaks. Our DFT code, VASP or ABINIT gives the forces and stresses, and our own scripts fit the constants to them. Outside our DFT code they also relax the atoms, and they correct VASP's stress for its cutoff.", "caveats": ["Our PAW files hold the 4f electrons of Nd in the core, as those of a trivalent ion, so its 4f moments and levels are left out unless a method treats that shell by name."]}, "notes": ["Our DFT code strained the relaxed crystal, in r²SCAN+D4."], "structure": {"cell": {"a": 4.117}, "sites": [["Nd", "1a", 0, 0, 0], ["B", "6f", 0.1997, 0.5, 0.5]], "relaxed_in": "r²SCAN+D4", "starting_structure": "a measured one from the Crystallography Open Database"}, "values": {"bulk_modulus_in_GPa": 185, "shear_modulus_in_GPa": 121, "Young's_modulus_in_GPa": 298}, "notes_on_the_results": {"notes": ["Elastic constants in GPa (atoms relaxed under strains of about 2%): C₁₁ = 494, C₁₂ = 29.8, C₄₄ = 75.9.", "A polycrystal, by Hill's mean: bulk modulus 185 GPa, shear modulus 121 GPa, Young's modulus 298 GPa, Poisson's ratio 0.23.", "A scan of these strained cells with the program dftd4 found no sharp step in D4."]}, "run_times": {"this_calculation": ["Our DFT code, r²SCAN+D4 relaxation in a fixed cell for the elastic constants, 3 runs (7 atoms, 17×17×17 k-mesh): from 14 s (3 steps) to 25 s (5 steps) on 16 vCPUs, summing to 56 s.", "dftd4, D4 dispersion coefficients under strain (7 atoms): 1 s on 4 vCPUs (Intel Xeon).", "Together these used 15 vCPU-minutes."]}}